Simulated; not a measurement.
{"material": "VN on O-terminated diamond(001)", "family": "contacts to diamond", "design": {"semiconductor": "diamond", "face": "(001)", "contact": "VN", "termination": "O"}, "name": "VN on O-terminated diamond(001)", "semiconductor": "diamond", "semiconductor_face": "(001)", "contact": "VN", "contact_structure": "rock salt", "contact_space_group": "Fm-3m", "spin": "none, so any magnetic order is left out", "terminating_element": "O", "segregated_element": null, "method": "Periodic cells of alternating semiconductor and contact, each with two interfaces and its own orientation of the contact, which takes the strain. The learned potential PET-MAD chose each cell's endings and arrangement. Our DFT code then relaxed all but the semiconductor's middle in r²SCAN (PAW, 480 eV). A barrier joins r²SCAN's Fermi level to the bulk's HSE06 band edges through the electrostatic potential in that middle, with spin–orbit coupling in the valence edge. It and the interface energy are means of the cell's two interfaces. The interface energy is against the bulk semiconductor and the strained contact, whose strain energy is the learned potential's, at the chemical potentials given, which are in the middle of any range that is left free, and against the pure element for any added atoms. That with no reservoir has each cell at the potentials that favour it least, of those that the two crystals allow. A relaxation has settled once its forces are under 0.12 eV/Å and the next step promises under 0.03 eV, or once they are under 0.35 eV/Å and two steps have gained under 0.03 eV.", "check_against_measurements": {"summary": "This method failed its comparison with measurements on such contacts. Against published hole barriers of 38 contacts on bare or terminated diamond, it was 0.62 eV off (root mean square), and 0.31 eV too high on average. The difference between two contacts or terminations was 0.66 eV off, which ties with the 0.67 eV of predicting none. Compounds and interface energies are unchecked. That comparison came before terminated faces were made to keep their order, and a rerun of most of those cases was no better. The calculated gap is 5.30 eV, against a measured 5.47 (as quoted by Baumann and Nemanich, Journal of Applied Physics 83, 2072, 1998). So these values are this method's, and aren't known to be a real contact's.", "properties": {}}, "notes": ["the interface energy includes the added atoms' binding, against their own gas or crystal, so it can be negative", "every interface is clean and at 0 K; the search lets the outer 3 to 4 Å of each crystal mix, which for a reactive metal can take up most or all of the contact, as that may be only 11 Å thick", "the search is short and can miss the lowest arrangement, and the barriers have no image lowering or band bending", "the k-mesh is shifted to leave out the zone's centre, so states at a band's very edge aren't sampled; a negative barrier means that the Fermi level lies in the band, and its size is rough", "VASP supplied the band edges' small steps from the k-mesh to the true extrema, and the spin–orbit shift", "each face has one terminating atom for each of its outer atoms, and the search favoured arrangements that keep that layer on it under the contact"], "caution": "Some of these results are doubtful; see the notes after them.", "electron_barrier_eV": 3.32, "hole_barrier_eV": 1.97, "hse06_band_gap_eV": 5.3, "interface_energy_J_per_m2": -3.88, "interface_energy_with_no_reservoir_J_per_m2": -2.91, "values_are": "means over the cells", "cells_without_a_result": 0, "barrier_standard_error_eV": 0.37, "barrier_standard_error_is": "from the 0.52 eV by which such a contact's cells usually scatter", "chemical_potentials_against_the_elements_eV": {"C": 0.0, "V": -1.15, "N": -1.15}, "cells": [{"contact_face": "(111)", "contact_strains_percent": [0.3, -0.7], "area_angstrom2": 50.7, "formula": "C160N35O16V39", "electron_barrier_eV": 3.25, "hole_barrier_eV": 2.05, "interface_energy_J_per_m2": -3.83, "rough_electron_barriers_at_the_semiconductors_upper_and_lower_faces_from_the_field_in_its_middle_eV": [3.4, 3.09], "k_mesh": [6, 4, 1], "largest_force_eV_per_angstrom": 0.498, "relaxation_settled": false, "thickest_mixed_layer_angstrom": 0.0, "contact_atoms": 74, "contact_atoms_over_3.6_angstrom_from_the_semiconductors": 63, "structure_from_the_learned_potential": {"lattice_angstrom": [[-5.035, 0.0, 0.0], [-2.518, -10.071, 0.0], [-1.967, -0.811, 33.731]], "species": ["V", "V", "V", "V", "V", "V", "V", "N", "N", "N", "N", "N", "N", "N", "V", "V", "V", "V", "V", "V", "V", "O", "O", "O", "O", "O", "O", "O", "O", "C", "C", "C", "C", "C", "C", "C", "C", "C", "C", "C", "C", "C", "C", "C", "C", "C", "C", "C", "C", "C", "C", "C", "C", "C", "C", "C", "C", "C", "C", "C", "C", "C", "C", "C", "C", "C", "C", "C", "C", "C", "C", "C", "C", "C", "C", "C", "C", "C", "C", "C", "C", "C", "C", "C", "C", "C", "C", "C", "C", "C", "C", "C", "C", "C", "C", "C", "C", "C", "C", "C", "C", "C", "C", "C", "C", "C", "C", "C", "C", "C", "C", "C", "C", "C", "C", "C", "C", "C", "C", "C", "C", "C", "C", "C", "C", "C", "C", "C", "C", "C", "C", "C", "C", "C", "C", "C", "C", "C", "C", "C", "C", "C", "C", "C", "C", "C", "C", "C", "C", "C", "C", "C", "C", "C", "C", "C", "C", "C", "C", "C", "C", "C", "C", "C", "C", "C", "C", "C", "C", "C", "C", "C", "C", "C", "C", "C", "C", "C", "C", "C", "C", "C", "C", "C", "C", "C", "C", "C", "C", "O", "O", "O", "O", "O", "O", "O", "O", "V", "V", "V", "V", "N", "N", "N", "N", "N", "N", "N", "V", "V", "V", "V", "V", "V", "V", "N", "N", "N", "N", "N", "N", "N", "V", "V", "V", "V", "V", "V", "V", "N", "N", "N", "N", "N", "N", "N", "V", "V", "V", "V", "V", "V", "V", "N", "N", "N", "N", "N", "N", "N"], "cartesian_positions_angstrom": [[-2.214, -2.514, -12.157], [-2.214, -5.156, -12.114], [-4.528, -9.585, -12.067], [-2.252, -8.271, -12.02], [-4.542, -3.834, -12.047], [-4.737, -0.844, -11.968], [-4.648, -6.764, -11.899], [-5.587, -2.396, -10.943], [-5.557, -5.206, -10.861], [-2.929, -0.996, -10.868], [-2.878, -6.673, -10.807], [-5.604, -8.272, -10.79], [-2.88, -3.836, -10.782], [-3.148, -9.57, -10.678], [-3.906, -2.413, -9.942], [-3.86, -5.246, -9.86], [-6.468, -9.791, -9.84], [-3.91, -7.93, -9.75], [-6.112, -6.709, -9.708], [-1.194, -3.716, -9.545], [-1.234, -1.164, -9.467], [-2.399, -5.047, -8.447], [-2.383, -7.61, -8.427], [-2.516, -2.486, -8.424], [-5.088, -10.022, -8.413], [-5.086, -4.989, -8.369], [-5.091, -2.489, -8.367], [-0.066, -0.012, -8.304], [-5.008, -7.475, -8.291], [-2.094, -5.026, -7.09], [-5.474, -10.066, -7.079], [-2.945, -2.525, -7.084], [-2.069, -7.566, -7.076], [-5.453, -5.022, -7.046], [-4.614, -2.529, -7.047], [-4.604, -0.018, -7.031], [-5.464, -7.548, -7.016], [-2.441, -6.292, -6.269], [-2.52, -3.775, -6.262], [-2.592, -1.259, -6.261], [-5.036, -3.778, -6.23], [-5.111, -8.816, -6.241], [-2.432, -8.816, -6.243], [-5.118, -6.29, -6.225], [-4.949, -1.271, -6.221], [-3.776, -6.308, -5.423], [-3.772, -8.811, -5.426], [-1.258, -1.247, -5.416], [-3.772, -3.851, -5.339], [-1.263, -3.704, -5.338], [-6.302, -6.285, -5.27], [-3.766, -1.268, -5.264], [-6.292, -8.814, -5.265], [-3.778, -10.061, -4.498], [-3.775, -7.56, -4.496], [-3.773, -5.068, -4.466], [-1.263, -2.487, -4.461], [-3.77, -2.542, -4.436], [-1.267, -5.016, -4.436], [-6.297, -7.552, -4.408], [-3.773, -0.002, -4.405], [-5.036, -10.071, -3.561], [-5.036, -7.553, -3.561], [-5.036, -5.036, -3.561], [-2.518, -10.071, -3.561], [-2.518, -7.553, -3.561], [-2.518, -5.036, -3.561], [-2.518, -2.518, -3.561], [-5.036, -2.518, -3.561], [-5.036, -8.812, -2.67], [-5.036, -6.294, -2.67], [-5.036, -3.777, -2.67], [-2.518, -8.812, -2.67], [-2.518, -6.294, -2.67], [-2.518, -3.777, -2.67], [-2.518, -1.259, -2.67], [-5.036, -1.259, -2.67], [-1.259, -1.259, -1.78], [-3.777, -8.812, -1.78], [-3.777, -6.294, -1.78], [-3.777, -1.259, -1.78], [-6.294, -8.812, -1.78], [-6.294, -6.294, -1.78], [-1.259, -3.777, -1.78], [-3.777, -3.777, -1.78], [-3.777, -10.071, -0.89], [-3.777, -7.553, -0.89], [-3.777, -5.036, -0.89], [-3.777, 0.0, -0.89], [-6.294, -7.553, -0.89], [-6.294, -5.036, -0.89], [-1.259, -2.518, -0.89], [-3.777, -2.518, -0.89], [-5.036, -2.518, 0.0], [-2.518, -10.071, 0.0], [-2.518, -7.553, 0.0], [-2.518, -2.518, 0.0], [-5.036, -10.071, 0.0], [-5.036, -7.553, 0.0], [-5.036, -5.036, 0.0], [-2.518, -5.036, 0.0], [-5.036, -1.259, 0.89], [-2.518, -8.812, 0.89], [-2.518, -6.294, 0.89], [-2.518, -1.259, 0.89], [-5.036, -8.812, 0.89], [-5.036, -6.294, 0.89], [-5.036, -3.777, 0.89], [-2.518, -3.777, 0.89], [-3.777, -3.777, 1.78], [-3.777, -1.259, 1.78], [-6.294, -8.812, 1.78], [-1.259, -3.777, 1.78], [-1.259, -1.259, 1.78], [-3.777, -8.812, 1.78], [-3.777, -6.294, 1.78], [-6.294, -6.294, 1.78], [-3.777, -2.518, 2.67], [-6.294, -10.071, 2.67], [-6.294, -7.553, 2.67], [-1.259, -2.518, 2.67], [-3.777, -10.071, 2.67], [-3.777, -7.553, 2.67], [-3.777, -5.036, 2.67], [-1.259, -5.036, 2.67], [-2.518, -5.036, 3.561], [-2.518, -2.518, 3.561], [-5.036, -10.071, 3.561], [-5.036, -5.036, 3.561], [-5.036, -2.518, 3.561], [-2.518, -10.071, 3.561], [-2.518, -7.553, 3.561], [-5.036, -7.553, 3.561], [-5.035, -3.775, 4.445], [-2.521, -1.262, 4.45], [-5.033, -6.296, 4.451], [-2.522, -6.293, 4.452], [-5.035, -8.814, 4.45], [-5.04, -1.256, 4.448], [-2.524, -8.809, 4.451], [-2.514, -3.778, 4.454], [-3.784, -1.265, 5.335], [-3.785, -3.779, 5.335], [-3.779, -6.294, 5.343], [-1.26, -1.259, 5.333], [-1.246, -3.775, 5.34], [-3.782, -8.809, 5.345], [-6.293, -6.297, 5.335], [-6.293, -8.81, 5.334], [-3.783, -7.552, 6.234], [-3.79, -2.523, 6.227], [-6.298, -10.072, 6.217], [-6.294, -7.555, 6.226], [-1.256, -2.513, 6.226], [-3.782, -10.073, 6.227], [-3.78, -5.034, 6.232], [-1.251, -5.037, 6.225], [-2.523, -2.516, 7.086], [-2.512, -5.032, 7.09], [-2.517, -7.572, 7.102], [-5.044, -10.058, 7.11], [-5.036, -0.02, 7.109], [-5.042, -7.533, 7.133], [-5.042, -2.522, 7.149], [-5.036, -5.043, 7.145], [-2.524, -3.747, 7.965], [-2.516, -6.302, 7.941], [-2.525, -1.28, 7.968], [-5.041, -8.75, 8.009], [-2.521, -8.884, 7.997], [-5.042, -1.239, 8.043], [-5.042, -3.803, 8.047], [-5.035, -6.288, 8.081], [-1.306, -3.773, 8.907], [-3.779, -8.817, 8.902], [-1.302, -1.254, 8.902], [-3.742, -3.772, 8.904], [-3.746, -1.258, 8.902], [-3.698, -6.306, 8.906], [-6.371, -6.292, 8.919], [-6.303, -8.815, 8.912], [-1.692, -5.02, 9.739], [-4.196, -10.054, 9.733], [-3.353, -7.577, 9.717], [-3.367, -5.038, 9.708], [-1.289, -2.512, 9.754], [-6.718, -7.563, 9.724], [-5.89, -10.066, 9.74], [-3.771, -2.514, 9.757], [-2.518, -2.492, 10.605], [-5.033, -2.557, 10.575], [-1.264, -0.018, 11.039], [-3.692, -7.582, 11.048], [-1.352, -5.009, 11.067], [-3.765, -5.102, 11.009], [-6.29, -10.127, 11.055], [-6.399, -7.557, 11.071], [-2.508, -8.836, 12.12], [-5.015, -4.67, 12.447], [-2.515, -6.3, 12.142], [-2.493, -0.353, 12.508], [-5.772, -3.291, 13.389], [-5.879, -6.084, 13.344], [-5.875, -9.013, 13.377], [-3.354, -4.694, 13.427], [-3.269, -7.548, 13.458], [-3.273, -1.743, 13.419], [-0.823, -0.321, 13.448], [-4.035, -3.09, 14.476], [-1.535, -1.958, 14.456], [-4.241, -6.174, 14.501], [-4.188, -8.873, 14.506], [-1.788, -4.636, 14.5], [-6.522, -7.546, 14.488], [-4.295, -0.368, 14.566], [-5.002, -1.863, 15.754], [-2.457, -0.353, 15.74], [-2.499, -8.923, 15.742], [-5.006, -4.688, 15.77], [-2.482, -3.213, 15.787], [-5.009, -7.539, 15.832], [-2.504, -6.134, 15.702], [-3.229, -4.745, 16.963], [-5.865, -3.268, 17.009], [-3.39, -1.699, 16.964], [-3.27, -7.468, 17.046], [-5.971, -6.055, 16.93], [-0.637, -0.37, 16.871], [-5.907, -9.123, 16.872], [-4.129, -3.266, 18.123], [-1.668, -1.691, 18.081], [-4.138, -0.299, 18.214], [-4.212, -6.048, 18.144], [-1.589, -4.704, 18.203], [-4.158, -9.015, 18.056], [-6.589, -7.582, 18.127], [-2.516, -6.222, 19.22], [-4.968, -4.621, 19.495], [-2.385, -3.192, 19.154], [-2.582, -8.854, 19.282], [-4.824, -7.56, 19.28], [-5.026, -1.82, 19.167], [-2.406, -0.245, 19.43], [-3.199, -4.664, 20.462], [-5.86, -3.122, 20.503], [-3.302, -1.782, 20.458], [-3.294, -7.538, 20.602], [-5.834, -6.152, 20.496], [-0.728, -0.331, 20.514], [-5.848, -8.91, 20.49]]}, "structure_relaxed_in_r2scan": {"lattice_angstrom": [[-5.035, 0.0, 0.0], [-2.518, -10.071, 0.0], [-2.043, -0.897, 33.74]], "species": ["V", "V", "V", "V", "V", "V", "V", "N", "N", "N", "N", "N", "N", "N", "V", "V", "V", "V", "V", "V", "V", "O", "O", "O", "O", "O", "O", "O", "O", "C", "C", "C", "C", "C", "C", "C", "C", "C", "C", "C", "C", "C", "C", "C", "C", "C", "C", "C", "C", "C", "C", "C", "C", "C", "C", "C", "C", "C", "C", "C", "C", "C", "C", "C", "C", "C", "C", "C", "C", "C", "C", "C", "C", "C", "C", "C", "C", "C", "C", "C", "C", "C", "C", "C", "C", "C", "C", "C", "C", "C", "C", "C", "C", "C", "C", "C", "C", "C", "C", "C", "C", "C", "C", "C", "C", "C", "C", "C", "C", "C", "C", "C", "C", "C", "C", "C", "C", "C", "C", "C", "C", "C", "C", "C", "C", "C", "C", "C", "C", "C", "C", "C", "C", "C", "C", "C", "C", "C", "C", "C", "C", "C", "C", "C", "C", "C", "C", "C", "C", "C", "C", "C", "C", "C", "C", "C", "C", "C", "C", "C", "C", "C", "C", "C", "C", "C", "C", "C", "C", "C", "C", "C", "C", "C", "C", "C", "C", "C", "C", "C", "C", "C", "C", "C", "C", "C", "C", "C", "C", "O", "O", "O", "O", "O", "O", "O", "O", "V", "V", "V", "V", "N", "N", "N", "N", "N", "N", "N", "V", "V", "V", "V", "V", "V", "V", "N", "N", "N", "N", "N", "N", "N", "V", "V", "V", "V", "V", "V", "V", "N", "N", "N", "N", "N", "N", "N", "V", "V", "V", "V", "V", "V", "V", "N", "N", "N", "N", "N", "N", "N"], "cartesian_positions_angstrom": [[-2.176, -2.456, -12.277], [-2.176, -5.231, -12.133], [-4.687, -9.541, -11.983], [-2.273, -8.195, -11.932], [-4.579, -3.837, -11.976], [-4.695, -0.826, -11.898], [-4.595, -6.735, -11.915], [-5.577, -2.368, -10.913], [-5.54, -5.2, -10.845], [-2.899, -0.992, -10.812], [-2.877, -6.636, -10.761], [-5.6, -8.214, -10.77], [-2.833, -3.809, -10.844], [-3.165, -9.572, -10.677], [-3.896, -2.422, -9.944], [-3.851, -5.175, -9.876], [-6.474, -9.742, -9.845], [-3.873, -7.962, -9.776], [-6.092, -6.667, -9.707], [-1.198, -3.717, -9.559], [-1.255, -1.166, -9.457], [-2.421, -5.036, -8.433], [-2.365, -7.598, -8.437], [-2.506, -2.489, -8.413], [-5.097, -10.028, -8.408], [-5.117, -5.013, -8.388], [-5.09, -2.487, -8.373], [-0.068, -0.003, -8.309], [-4.984, -7.481, -8.3], [-2.103, -5.031, -7.089], [-5.48, -10.061, -7.077], [-2.941, -2.519, -7.081], [-2.062, -7.572, -7.089], [-5.458, -5.028, -7.059], [-4.614, -2.524, -7.057], [-4.606, -0.012, -7.036], [-5.452, -7.547, -7.024], [-2.447, -6.301, -6.27], [-2.522, -3.774, -6.263], [-2.59, -1.255, -6.258], [-5.041, -3.776, -6.246], [-5.108, -8.811, -6.234], [-2.435, -8.816, -6.241], [-5.116, -6.29, -6.224], [-4.952, -1.266, -6.227], [-3.777, -6.301, -5.423], [-3.771, -8.812, -5.422], [-1.257, -1.252, -5.416], [-3.778, -3.847, -5.347], [-1.266, -3.708, -5.344], [-6.305, -6.282, -5.27], [-3.768, -1.27, -5.266], [-6.293, -8.81, -5.26], [-3.776, -10.064, -4.497], [-3.776, -7.555, -4.499], [-3.774, -5.062, -4.466], [-1.262, -2.494, -4.465], [-3.772, -2.543, -4.438], [-1.264, -5.013, -4.436], [-6.296, -7.547, -4.408], [-3.774, -0.002, -4.408], [-5.036, -10.071, -3.561], [-5.036, -7.553, -3.561], [-5.036, -5.036, -3.561], [-2.518, -10.071, -3.561], [-2.518, -7.553, -3.561], [-2.518, -5.036, -3.561], [-2.518, -2.518, -3.561], [-5.036, -2.518, -3.561], [-5.036, -8.812, -2.67], [-5.036, -6.294, -2.67], [-5.036, -3.777, -2.67], [-2.518, -8.812, -2.67], [-2.518, -6.294, -2.67], [-2.518, -3.777, -2.67], [-2.518, -1.259, -2.67], [-5.036, -1.259, -2.67], [-1.259, -1.259, -1.78], [-3.777, -8.812, -1.78], [-3.777, -6.294, -1.78], [-3.777, -1.259, -1.78], [-6.294, -8.812, -1.78], [-6.294, -6.294, -1.78], [-1.259, -3.777, -1.78], [-3.777, -3.777, -1.78], [-3.777, -10.071, -0.89], [-3.777, -7.553, -0.89], [-3.777, -5.036, -0.89], [-3.777, 0.0, -0.89], [-6.294, -7.553, -0.89], [-6.294, -5.036, -0.89], [-1.259, -2.518, -0.89], [-3.777, -2.518, -0.89], [-5.036, -2.518, 0.0], [-2.518, -10.071, 0.0], [-2.518, -7.553, 0.0], [-2.518, -2.518, 0.0], [-5.036, -10.071, 0.0], [-5.036, -7.553, 0.0], [-5.036, -5.036, 0.0], [-2.518, -5.036, 0.0], [-5.036, -1.259, 0.89], [-2.518, -8.812, 0.89], [-2.518, -6.294, 0.89], [-2.518, -1.259, 0.89], [-5.036, -8.812, 0.89], [-5.036, -6.294, 0.89], [-5.036, -3.777, 0.89], [-2.518, -3.777, 0.89], [-3.777, -3.777, 1.78], [-3.777, -1.259, 1.78], [-6.294, -8.812, 1.78], [-1.259, -3.777, 1.78], [-1.259, -1.259, 1.78], [-3.777, -8.812, 1.78], [-3.777, -6.294, 1.78], [-6.294, -6.294, 1.78], [-3.777, -2.518, 2.67], [-6.294, -10.071, 2.67], [-6.294, -7.553, 2.67], [-1.259, -2.518, 2.67], [-3.777, -10.071, 2.67], [-3.777, -7.553, 2.67], [-3.777, -5.036, 2.67], [-1.259, -5.036, 2.67], [-2.518, -5.036, 3.561], [-2.518, -2.518, 3.561], [-5.036, -10.071, 3.561], [-5.036, -5.036, 3.561], [-5.036, -2.518, 3.561], [-2.518, -10.071, 3.561], [-2.518, -7.553, 3.561], [-5.036, -7.553, 3.561], [-5.036, -3.777, 4.447], [-2.516, -1.262, 4.451], [-5.032, -6.296, 4.451], [-2.518, -6.292, 4.452], [-5.036, -8.813, 4.45], [-5.033, -1.256, 4.448], [-2.517, -8.81, 4.451], [-2.518, -3.778, 4.454], [-3.778, -1.256, 5.338], [-3.786, -3.774, 5.341], [-3.777, -6.294, 5.345], [-1.254, -1.254, 5.339], [-1.249, -3.774, 5.343], [-3.78, -8.812, 5.341], [-6.291, -6.296, 5.34], [-6.292, -8.812, 5.342], [-3.783, -7.553, 6.233], [-3.79, -2.514, 6.229], [-6.294, -10.071, 6.231], [-6.294, -7.553, 6.232], [-1.251, -2.513, 6.229], [-3.782, -10.069, 6.233], [-3.783, -5.033, 6.232], [-1.254, -5.036, 6.229], [-2.521, -2.513, 7.086], [-2.517, -5.028, 7.092], [-2.519, -7.57, 7.107], [-5.039, -10.06, 7.124], [-5.036, -0.011, 7.115], [-5.04, -7.53, 7.137], [-5.038, -2.523, 7.155], [-5.037, -5.046, 7.152], [-2.514, -3.745, 7.968], [-2.515, -6.296, 7.944], [-2.517, -1.284, 7.976], [-5.037, -8.745, 8.019], [-2.517, -8.876, 8.009], [-5.036, -1.235, 8.042], [-5.036, -3.807, 8.053], [-5.039, -6.29, 8.094], [-1.297, -3.774, 8.911], [-3.778, -8.808, 8.918], [-1.292, -1.252, 8.909], [-3.737, -3.777, 8.905], [-3.741, -1.254, 8.905], [-3.701, -6.293, 8.913], [-6.371, -6.288, 8.931], [-6.296, -8.81, 8.926], [-1.685, -5.017, 9.751], [-4.195, -10.056, 9.738], [-3.352, -7.56, 9.738], [-3.364, -5.032, 9.733], [-1.286, -2.514, 9.762], [-6.729, -7.562, 9.747], [-5.882, -10.067, 9.749], [-3.752, -2.516, 9.755], [-2.513, -2.502, 10.621], [-5.026, -2.547, 10.557], [-1.259, -0.016, 11.036], [-3.683, -7.566, 11.078], [-1.34, -5.0, 11.067], [-3.743, -5.068, 11.035], [-6.279, -10.132, 11.055], [-6.407, -7.562, 11.086], [-2.53, -8.836, 12.172], [-5.034, -4.726, 12.451], [-2.54, -6.311, 12.22], [-2.49, -0.367, 12.501], [-5.782, -3.343, 13.388], [-5.9, -6.152, 13.358], [-5.895, -9.015, 13.358], [-3.37, -4.776, 13.461], [-3.317, -7.593, 13.518], [-3.261, -1.766, 13.399], [-0.825, -0.345, 13.457], [-3.996, -3.102, 14.398], [-1.49, -2.025, 14.426], [-4.297, -6.172, 14.589], [-4.263, -9.008, 14.58], [-1.719, -4.721, 14.565], [-6.566, -7.598, 14.48], [-4.242, -0.372, 14.552], [-5.006, -1.89, 15.732], [-2.468, -0.389, 15.724], [-2.514, -8.984, 15.756], [-5.006, -4.722, 15.718], [-2.52, -3.238, 15.745], [-5.044, -7.6, 15.856], [-2.533, -6.193, 15.762], [-3.227, -4.73, 16.969], [-5.936, -3.474, 16.887], [-3.419, -1.61, 16.922], [-3.304, -7.572, 17.126], [-5.933, -6.047, 16.938], [-0.644, -0.395, 16.93], [-5.943, -9.19, 16.964], [-4.221, -3.24, 18.09], [-1.683, -1.876, 18.06], [-4.212, -0.399, 18.301], [-4.225, -6.052, 18.136], [-1.657, -4.734, 18.256], [-4.185, -9.102, 18.123], [-6.592, -7.62, 18.124], [-2.577, -6.351, 19.266], [-4.964, -4.532, 19.465], [-2.593, -3.286, 19.267], [-2.56, -8.866, 19.335], [-4.86, -7.563, 19.249], [-5.161, -1.873, 19.36], [-2.411, -0.508, 19.348], [-3.248, -4.788, 20.498], [-6.011, -3.207, 20.573], [-3.362, -1.809, 20.535], [-3.357, -7.639, 20.647], [-5.875, -6.176, 20.516], [-0.841, -0.363, 20.566], [-5.87, -9.015, 20.521]]}}, {"contact_face": "(111)", "contact_strains_percent": [4.2, 0.3], "area_angstrom2": 38.0, "formula": "C114N25O12V30", "electron_barrier_eV": 3.4, "hole_barrier_eV": 1.9, "interface_energy_J_per_m2": -3.93, "rough_electron_barriers_at_the_semiconductors_upper_and_lower_faces_from_the_field_in_its_middle_eV": [3.47, 3.33], "k_mesh": [6, 4, 1], "largest_force_eV_per_angstrom": 0.307, "relaxation_settled": true, "thickest_mixed_layer_angstrom": 0.0, "contact_atoms": 55, "contact_atoms_over_3.6_angstrom_from_the_semiconductors": 45, "structure_from_the_learned_potential": {"lattice_angstrom": [[-5.035, 0.0, 0.0], [-2.518, -7.553, 0.0], [-1.74, -0.244, 32.673]], "species": ["V", "V", "V", "V", "V", "N", "N", "N", "N", "N", "V", "V", "V", "V", "V", "O", "O", "O", "O", "O", "O", "C", "C", "C", "C", "C", "C", "C", "C", "C", "C", "C", "C", "C", "C", "C", "C", "C", "C", "C", "C", "C", "C", "C", "C", "C", "C", "C", "C", "C", "C", "C", "C", "C", "C", "C", "C", "C", "C", "C", "C", "C", "C", "C", "C", "C", "C", "C", "C", "C", "C", "C", "C", "C", "C", "C", "C", "C", "C", "C", "C", "C", "C", "C", "C", "C", "C", "C", "C", "C", "C", "C", "C", "C", "C", "C", "C", "C", "C", "C", "C", "C", "C", "C", "C", "C", "C", "C", "C", "C", "C", "C", "C", "C", "C", "C", "C", "C", "C", "C", "C", "C", "C", "C", "C", "C", "C", "C", "C", "C", "C", "C", "C", "C", "C", "O", "O", "O", "O", "O", "O", "V", "V", "V", "V", "V", "N", "N", "N", "N", "N", "V", "V", "V", "V", "V", "N", "N", "N", "N", "N", "V", "V", "V", "V", "V", "N", "N", "N", "N", "N", "V", "V", "V", "V", "V", "N", "N", "N", "N", "N"], "cartesian_positions_angstrom": [[-5.988, -6.312, -13.956], [-3.463, -1.899, -13.706], [-1.106, -3.221, -13.68], [-3.51, -4.66, -13.641], [-1.028, -0.296, -13.612], [-4.423, -6.268, -12.632], [-4.252, -0.234, -12.574], [-1.737, -4.83, -12.56], [-4.491, -3.223, -12.483], [-1.954, -1.779, -12.452], [-2.7, -6.296, -11.714], [-5.249, -1.596, -11.618], [-2.751, -3.428, -11.618], [-2.537, -0.099, -11.254], [-5.075, -4.943, -11.234], [-3.845, -1.286, -10.194], [-1.338, -3.746, -10.195], [-6.323, -6.299, -10.212], [-3.865, -6.3, -10.132], [-1.333, -1.234, -10.089], [-3.865, -3.805, -10.082], [-4.219, -1.277, -8.863], [-1.702, -3.753, -8.863], [-6.747, -6.294, -8.86], [-0.853, -1.257, -8.814], [-3.371, -3.774, -8.811], [-3.351, -6.29, -8.822], [-6.376, -5.027, -8.048], [-3.859, -0.005, -8.047], [-3.787, -2.513, -8.016], [-1.266, -2.516, -8.016], [-3.699, -5.037, -8.006], [-1.183, 0.005, -8.005], [-5.038, -5.044, -7.2], [-2.525, 0.007, -7.197], [-2.524, -2.44, -7.112], [-5.046, -2.585, -7.116], [-2.513, -5.031, -7.049], [-5.031, -0.002, -7.049], [-5.042, -6.296, -6.277], [-2.526, -1.227, -6.232], [-5.039, -3.801, -6.237], [-5.036, -1.282, -6.209], [-2.521, -3.75, -6.212], [-2.514, -6.292, -6.179], [-3.775, -1.259, -5.332], [-3.789, -6.293, -5.334], [-1.267, -1.252, -5.334], [-6.297, -3.776, -5.331], [-6.287, -6.295, -5.328], [-3.782, -3.782, -5.33], [-3.776, -2.516, -4.448], [-3.78, -5.036, -4.45], [-6.292, -5.036, -4.446], [-1.262, 0.002, -4.448], [-1.262, -2.514, -4.448], [-3.771, -0.004, -4.448], [-5.036, -5.036, -3.561], [-5.036, -2.518, -3.561], [-2.518, -5.036, -3.561], [-2.518, -2.518, -3.561], [-2.518, 0.0, -3.561], [0.0, 0.0, -3.561], [-5.036, -3.777, -2.67], [-5.036, -1.259, -2.67], [-2.518, -3.777, -2.67], [-2.518, -1.259, -2.67], [-5.036, -6.294, -2.67], [-2.518, -6.294, -2.67], [-3.777, -6.294, -1.78], [-3.777, -3.777, -1.78], [-6.294, -6.294, -1.78], [-6.294, -3.777, -1.78], [-1.259, -1.259, -1.78], [-3.777, -1.259, -1.78], [-3.777, -5.036, -0.89], [-3.777, -2.518, -0.89], [-6.294, -5.036, -0.89], [-1.259, -2.518, -0.89], [-1.259, 0.0, -0.89], [-3.777, 0.0, -0.89], [-2.518, -7.553, 0.0], [-2.518, -5.036, 0.0], [-5.036, -7.553, 0.0], [-5.036, -5.036, 0.0], [-5.036, -2.518, 0.0], [-2.518, -2.518, 0.0], [-2.518, -6.294, 0.89], [-2.518, -3.777, 0.89], [-5.036, -6.294, 0.89], [-5.036, -3.777, 0.89], [-5.036, -1.259, 0.89], [-2.518, -1.259, 0.89], [-3.777, -1.259, 1.78], [-6.294, -6.294, 1.78], [-1.259, -1.259, 1.78], [-3.777, -6.294, 1.78], [-3.777, -3.777, 1.78], [-1.259, -3.777, 1.78], [-6.294, -7.553, 2.67], [-6.294, -5.036, 2.67], [-3.777, -7.553, 2.67], [-3.777, -5.036, 2.67], [-3.777, -2.518, 2.67], [-1.259, -2.518, 2.67], [-2.518, -2.518, 3.561], [-5.036, -7.553, 3.561], [-5.036, -2.518, 3.561], [-2.518, -7.553, 3.561], [-2.518, -5.036, 3.561], [-5.036, -5.036, 3.561], [-2.518, -6.292, 4.428], [-2.513, -1.263, 4.427], [-5.035, -3.779, 4.425], [-5.029, -1.255, 4.466], [-2.519, -3.783, 4.47], [-5.035, -6.288, 4.467], [-3.716, -1.254, 5.344], [-1.312, -1.256, 5.334], [-3.73, -6.293, 5.343], [-6.232, -3.78, 5.342], [-6.338, -6.297, 5.342], [-3.839, -3.769, 5.349], [-3.78, -7.558, 6.242], [-6.287, -7.548, 6.237], [-6.285, -5.036, 6.264], [-1.245, -2.51, 6.238], [-3.782, -2.512, 6.246], [-3.775, -5.033, 6.278], [-5.025, -0.387, 7.034], [-2.512, -4.602, 7.068], [-2.52, -2.925, 7.032], [-5.034, -5.452, 7.122], [-5.035, -7.157, 7.095], [-5.026, -2.08, 7.099], [-2.525, -7.408, 8.289], [-2.471, -2.501, 8.317], [-2.449, -4.916, 8.414], [-5.078, -7.555, 8.423], [-5.044, -2.449, 8.432], [-5.07, -5.082, 8.473], [-6.367, -6.511, 9.603], [-1.39, -3.53, 9.603], [-1.078, -0.25, 9.806], [-3.628, -2.214, 9.806], [-3.661, -4.985, 9.908], [-4.379, -0.567, 10.713], [-1.9, -1.905, 10.682], [-4.617, -6.46, 10.803], [-4.647, -3.518, 10.796], [-1.925, -5.033, 10.839], [-2.829, -6.623, 11.86], [-2.814, -3.442, 11.845], [-5.404, -1.837, 11.934], [-2.713, -0.516, 11.937], [-5.395, -4.977, 12.185], [-6.188, -6.592, 13.114], [-3.591, -4.992, 13.086], [-6.21, -3.38, 13.112], [-3.667, -1.981, 13.124], [-1.137, -0.446, 13.184], [-2.084, -1.954, 14.427], [-4.478, -0.517, 14.456], [-4.542, -6.346, 14.214], [-1.805, -4.97, 14.225], [-4.576, -3.606, 14.265], [-2.752, -0.387, 15.487], [-2.804, -6.467, 15.39], [-5.296, -5.058, 15.518], [-2.828, -3.587, 15.415], [-5.304, -1.994, 15.448], [-6.142, -3.456, 16.444], [-3.491, -2.016, 16.48], [-1.006, -0.382, 16.627], [-6.293, -6.562, 16.676], [-3.559, -5.164, 16.703], [-1.907, -2.0, 17.775], [-4.407, -0.6, 17.787], [-4.498, -6.547, 17.813], [-1.904, -4.942, 17.792], [-4.432, -3.53, 17.722]]}, "structure_relaxed_in_r2scan": {"lattice_angstrom": [[-5.035, 0.0, 0.0], [-2.518, -7.553, 0.0], [-1.749, -0.264, 32.649]], "species": ["V", "V", "V", "V", "V", "N", "N", "N", "N", "N", "V", "V", "V", "V", "V", "O", "O", "O", "O", "O", "O", "C", "C", "C", "C", "C", "C", "C", "C", "C", "C", "C", "C", "C", "C", "C", "C", "C", "C", "C", "C", "C", "C", "C", "C", "C", "C", "C", "C", "C", "C", "C", "C", "C", "C", "C", "C", "C", "C", "C", "C", "C", "C", "C", "C", "C", "C", "C", "C", "C", "C", "C", "C", "C", "C", "C", "C", "C", "C", "C", "C", "C", "C", "C", "C", "C", "C", "C", "C", "C", "C", "C", "C", "C", "C", "C", "C", "C", "C", "C", "C", "C", "C", "C", "C", "C", "C", "C", "C", "C", "C", "C", "C", "C", "C", "C", "C", "C", "C", "C", "C", "C", "C", "C", "C", "C", "C", "C", "C", "C", "C", "C", "C", "C", "C", "O", "O", "O", "O", "O", "O", "V", "V", "V", "V", "V", "N", "N", "N", "N", "N", "V", "V", "V", "V", "V", "N", "N", "N", "N", "N", "V", "V", "V", "V", "V", "N", "N", "N", "N", "N", "V", "V", "V", "V", "V", "N", "N", "N", "N", "N"], "cartesian_positions_angstrom": [[-5.988, -6.287, -13.97], [-3.588, -1.821, -13.72], [-1.127, -3.233, -13.655], [-3.522, -4.667, -13.612], [-1.038, -0.31, -13.584], [-4.421, -6.277, -12.603], [-4.247, -0.207, -12.553], [-1.734, -4.83, -12.552], [-4.51, -3.211, -12.46], [-1.994, -1.8, -12.446], [-2.695, -6.282, -11.718], [-5.269, -1.578, -11.614], [-2.758, -3.446, -11.608], [-2.517, -0.172, -11.296], [-5.019, -4.834, -11.323], [-3.875, -1.278, -10.202], [-1.357, -3.754, -10.202], [-6.319, -6.296, -10.228], [-3.874, -6.291, -10.15], [-1.336, -1.247, -10.084], [-3.854, -3.787, -10.08], [-4.22, -1.276, -8.865], [-1.699, -3.757, -8.865], [-6.742, -6.297, -8.887], [-0.857, -1.262, -8.81], [-3.374, -3.774, -8.808], [-3.353, -6.295, -8.846], [-6.376, -5.035, -8.055], [-3.854, -0.002, -8.053], [-3.782, -2.517, -8.013], [-1.27, -2.515, -8.011], [-3.697, -5.041, -8.012], [-1.184, 0.005, -8.012], [-5.039, -5.038, -7.211], [-2.522, 0.017, -7.203], [-2.523, -2.442, -7.108], [-5.04, -2.586, -7.116], [-2.512, -5.038, -7.051], [-5.03, -0.01, -7.053], [-5.036, -6.284, -6.283], [-2.517, -1.222, -6.239], [-5.039, -3.802, -6.243], [-5.034, -1.282, -6.208], [-2.515, -3.758, -6.217], [-2.508, -6.301, -6.191], [-3.772, -1.256, -5.335], [-3.781, -6.293, -5.344], [-1.261, -1.254, -5.333], [-6.292, -3.784, -5.338], [-6.282, -6.296, -5.342], [-3.778, -3.783, -5.342], [-3.777, -2.521, -4.452], [-3.781, -5.037, -4.45], [-6.29, -5.04, -4.448], [-1.263, 0.004, -4.449], [-1.258, -2.522, -4.452], [-3.772, 0.002, -4.448], [-5.036, -5.036, -3.561], [-5.036, -2.518, -3.561], [-2.518, -5.036, -3.561], [-2.518, -2.518, -3.561], [-2.518, 0.0, -3.561], [0.0, 0.0, -3.561], [-5.036, -3.777, -2.67], [-5.036, -1.259, -2.67], [-2.518, -3.777, -2.67], [-2.518, -1.259, -2.67], [-5.036, -6.294, -2.67], [-2.518, -6.294, -2.67], [-3.777, -6.294, -1.78], [-3.777, -3.777, -1.78], [-6.294, -6.294, -1.78], [-6.294, -3.777, -1.78], [-1.259, -1.259, -1.78], [-3.777, -1.259, -1.78], [-3.777, -5.036, -0.89], [-3.777, -2.518, -0.89], [-6.294, -5.036, -0.89], [-1.259, -2.518, -0.89], [-1.259, 0.0, -0.89], [-3.777, 0.0, -0.89], [-2.518, -7.553, 0.0], [-2.518, -5.036, 0.0], [-5.036, -7.553, 0.0], [-5.036, -5.036, 0.0], [-5.036, -2.518, 0.0], [-2.518, -2.518, 0.0], [-2.518, -6.294, 0.89], [-2.518, -3.777, 0.89], [-5.036, -6.294, 0.89], [-5.036, -3.777, 0.89], [-5.036, -1.259, 0.89], [-2.518, -1.259, 0.89], [-3.777, -1.259, 1.78], [-6.294, -6.294, 1.78], [-1.259, -1.259, 1.78], [-3.777, -6.294, 1.78], [-3.777, -3.777, 1.78], [-1.259, -3.777, 1.78], [-6.294, -7.553, 2.67], [-6.294, -5.036, 2.67], [-3.777, -7.553, 2.67], [-3.777, -5.036, 2.67], [-3.777, -2.518, 2.67], [-1.259, -2.518, 2.67], [-2.518, -2.518, 3.561], [-5.036, -7.553, 3.561], [-5.036, -2.518, 3.561], [-2.518, -7.553, 3.561], [-2.518, -5.036, 3.561], [-5.036, -5.036, 3.561], [-2.518, -6.292, 4.437], [-2.52, -1.261, 4.431], [-5.033, -3.779, 4.434], [-5.037, -1.258, 4.463], [-2.516, -3.778, 4.468], [-5.032, -6.29, 4.467], [-3.724, -1.259, 5.337], [-1.316, -1.261, 5.336], [-3.726, -6.294, 5.348], [-6.231, -3.777, 5.341], [-6.344, -6.29, 5.34], [-3.835, -3.776, 5.347], [-3.783, -7.557, 6.239], [-6.29, -7.549, 6.236], [-6.286, -5.035, 6.257], [-1.254, -2.518, 6.243], [-3.781, -2.511, 6.251], [-3.779, -5.037, 6.27], [-5.035, -0.38, 7.034], [-2.511, -4.618, 7.066], [-2.518, -2.925, 7.036], [-5.033, -5.441, 7.114], [-5.037, -7.16, 7.096], [-5.037, -2.093, 7.098], [-2.53, -7.418, 8.288], [-2.46, -2.517, 8.325], [-2.43, -4.932, 8.408], [-5.079, -7.574, 8.408], [-5.042, -2.441, 8.43], [-5.076, -5.068, 8.445], [-6.388, -6.553, 9.639], [-1.378, -3.526, 9.641], [-1.099, -0.292, 9.786], [-3.634, -2.201, 9.802], [-3.681, -5.029, 9.892], [-4.398, -0.593, 10.699], [-1.888, -1.91, 10.686], [-4.631, -6.472, 10.766], [-4.641, -3.574, 10.76], [-1.951, -5.051, 10.808], [-2.866, -6.64, 11.843], [-2.819, -3.465, 11.822], [-5.304, -1.981, 11.922], [-2.732, -0.501, 11.879], [-5.412, -5.044, 12.181], [-6.229, -6.66, 13.07], [-3.614, -5.02, 13.082], [-6.216, -3.419, 13.089], [-3.64, -2.007, 13.111], [-1.143, -0.482, 13.126], [-2.124, -1.986, 14.44], [-4.524, -0.542, 14.416], [-4.596, -6.37, 14.217], [-1.782, -5.033, 14.167], [-4.572, -3.635, 14.286], [-2.799, -0.389, 15.475], [-2.824, -6.503, 15.365], [-5.306, -5.075, 15.516], [-2.807, -3.642, 15.388], [-5.321, -2.015, 15.433], [-6.124, -3.481, 16.465], [-3.488, -2.046, 16.421], [-1.044, -0.394, 16.599], [-6.34, -6.558, 16.716], [-3.538, -5.206, 16.662], [-1.972, -2.021, 17.758], [-4.426, -0.626, 17.779], [-4.512, -6.561, 17.786], [-1.9, -4.924, 17.801], [-4.464, -3.552, 17.738]]}}], "notes_on_the_results": {"notes": ["the relaxation of cell 1 stopped before it had settled, so those values aren't a fully relaxed interface's", "the search could add or remove atoms at the chemical potentials given, as if from a reservoir, and the interface energy includes what that gained; had the two crystals been their only source, with pure elements left over, the same cells would give −2.91 J/m², or less if those elements reacted in turn"]}, "run_times": ["structure search with the learned potential PET-MAD, 5 runs (161 to 250 atoms): 932 to 2,133 s each on 16 vCPUs (AMD EPYC, Intel Xeon).", "r²SCAN relaxation in our DFT code, 2 runs (181 to 250 atoms): 496 to 1,087 s each on 16 vCPUs (AMD EPYC).", "r²SCAN single point in our DFT code, 2 runs (181 to 250 atoms): 1,280 to 2,429 s each on 16 vCPUs (Intel Xeon)."]}